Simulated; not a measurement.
{"material": "amorphous Hf₅₈Zr₃₄Ti₈ oxide", "family": "amorphous high-κ oxides", "design": {"base": "Hf", "second": "Zr", "second_percent": 34, "third": "Ti", "third_percent": 8, "fourth": null, "fourth_percent": 0, "nitrogen": 0}, "nominal_atomic_percent": {"Hf": 19.33, "O": 66.67, "Ti": 2.67, "Zr": 11.33}, "method": "One cell of this glass, which learned potentials quenched from the melt and DFT then relaxed. One cell's values scatter about the glass's. Springs kept the hot anions from pairing. So fast a quench leaves more disorder than a real glass has, and the composition may really crystallise or unmix. VASP then calculated the cells in r²SCAN+rVV10 at one k-point, without spin. A cell counts as relaxed if no force is over 0.15 eV/Å. A learned potential proposes how the ions follow a strain or a field, and directions in which it slides are pinned. That can leave one cell's modulus a fifth too high. The moduli are Voigt's averages, an upper bound. Neighbours are counted within 1.32 times the cation's usual distance to its three nearest anions, and their means are over the cations. The mean bond length averages each kind of bond's median. The formation energy is from the elements' crystals and molecules, whose runs had their own cutoff and k-meshes, with no correction. The electrons' responses are plain r²SCAN's. The spectrum is of independent electrons on a finer mesh, with the empty bands raised by HSE06's shift. Tauc's line is fitted where α is 30,000 to 200,000 per cm, and no gap is given where it ends well below the cells' lowest transitions. The index is at 633 nm, from ε∞ in a finite field, with that spectrum's dispersion.", "check_against_measurements": {"summary": "Against measurements on dense films and bulk glasses of oxides and oxynitrides, this method's mean error, and its root-mean-square error in a change, were: density 1% low and 5% (45 cases); Young's modulus 18% low and 21% (29 cases); index 1% high and 3% (34 cases); dielectric constant κ 3% low and 37% (76 cases); Tauc gap 13% low and 23% (31 cases, and 1 with no value). Over amorphous materials of all sorts, they were 1% high and 2% for 50 bond lengths, and 1% high and 13% for 53 coordination numbers. No formation energy or thermal conductivity was compared.", "properties": {"density": {"bar": "met", "least_change_taken_as_resolved": "12%"}, "Young's modulus": {"bar": "missed, with an error in a change of 21% (23% among films), against a bar of 11% and 64% for predicting no change", "least_change_taken_as_resolved": "26%"}, "refractive index": {"bar": "missed, with an error in a change of 4.1% among films, against a bar of 3.5% and 19% for predicting no change", "least_change_taken_as_resolved": "7%"}, "dielectric constant κ": {"bar": "missed, with an error in a change of 37% (45% among films), against a bar of 15% and 90% for predicting no change", "least_change_taken_as_resolved": "57%"}, "Tauc gap": {"bar": "missed, with an error in a change of 23%, against a bar of 9% and 39% for predicting no change", "least_change_taken_as_resolved": "26%"}, "mean bond length": {"bar": "missed, with an error in a change of 2.7% among films, against a bar of 2% and 22% for predicting no change", "least_change_taken_as_resolved": "4%"}, "mean coordination number": {"bar": "missed, with an error in a change of 13% (15% among films), against a bar of 10% and 69% for predicting no change", "least_change_taken_as_resolved": "17%"}}}, "known_limit": "In the comparison with measurements, five of nine films with much La or Zr had a calculated κ of 1.6 to 1.8 times the measured one, though two of LaLuO₃ had a third too little. So a rise in κ that comes from adding either may not be real.", "atoms_in_the_cell": {"Hf": 20, "O": 68, "Ti": 2, "Zr": 12}, "density_g_per_cm3": 7.528, "youngs_modulus_gpa": 122.296, "mean_coordination": 6.206, "mean_bond_length_angstrom": 2.096, "formation_energy_ev_per_atom": -3.663, "bulk_modulus_gpa": 112.511, "shear_modulus_gpa": 46.365, "failures": [], "structure_from_the_learned_potential": {"cubic_cell_side_angstrom": 10.918, "positions_angstrom": {"Hf": [[4.141, 4.842, 2.813], [5.338, 8.618, 6.785], [5.342, 4.761, 6.171], [7.237, 8.605, 4.024], [10.486, 6.459, 6.98], [1.437, 1.245, 10.434], [4.186, 1.085, 5.392], [0.059, 3.985, 9.406], [10.768, 1.734, 6.771], [4.2, 9.841, 9.536], [8.689, 5.065, 3.854], [9.92, 10.113, 0.77], [3.178, 4.439, 10.586], [6.989, 3.911, 0.765], [2.145, 3.855, 5.507], [1.941, 10.675, 2.936], [3.424, 7.734, 4.084], [9.189, 6.836, 0.914], [4.324, 1.446, 1.612], [1.945, 9.232, 6.608]], "O": [[0.548, 9.416, 2.029], [3.563, 4.17, 7.18], [3.592, 8.586, 8.076], [7.244, 2.179, 8.431], [9.57, 5.557, 5.544], [4.902, 6.515, 7.168], [1.742, 4.998, 9.131], [9.885, 8.358, 10.423], [10.638, 1.212, 0.702], [9.181, 9.258, 4.424], [7.7, 6.846, 10.394], [6.742, 7.782, 8.045], [1.772, 9.393, 4.5], [2.276, 4.253, 3.547], [4.796, 1.607, 7.417], [0.291, 6.453, 0.502], [2.816, 7.524, 5.987], [1.648, 6.959, 3.367], [3.763, 10.164, 6.067], [9.334, 8.047, 7.676], [4.949, 10.665, 0.455], [0.417, 10.619, 6.874], [3.387, 1.089, 3.506], [10.14, 6.421, 2.952], [7.061, 4.257, 5.207], [2.501, 0.666, 1.108], [2.813, 0.311, 8.928], [3.51, 9.275, 2.663], [7.174, 9.489, 5.99], [8.057, 10.156, 10.753], [6.405, 1.988, 0.642], [3.861, 6.105, 9.525], [7.566, 6.734, 3.97], [1.222, 7.701, 8.277], [4.203, 5.683, 4.721], [5.717, 10.197, 8.221], [1.14, 3.396, 0.135], [9.088, 8.502, 1.976], [9.942, 5.529, 8.669], [0.969, 2.214, 8.597], [9.712, 3.096, 7.875], [8.491, 10.37, 8.174], [8.43, 2.891, 3.4], [10.553, 3.942, 2.689], [3.832, 3.302, 1.411], [2.925, 8.684, 10.849], [2.462, 1.876, 6.284], [8.757, 0.39, 2.158], [5.863, 1.019, 2.89], [0.348, 3.065, 5.46], [8.227, 5.222, 1.711], [6.009, 4.001, 2.63], [6.672, 4.834, 7.984], [6.257, 1.094, 5.441], [1.334, 5.423, 6.516], [6.403, 9.219, 2.245], [5.549, 4.8, 10.737], [4.578, 6.847, 2.463], [0.112, 8.165, 5.81], [3.388, 2.551, 9.859], [9.024, 0.893, 6.199], [5.458, 8.254, 10.31], [2.79, 5.536, 1.287], [0.454, 0.932, 3.592], [4.594, 3.153, 4.883], [8.595, 3.773, 10.295], [0.631, 10.194, 10.28], [5.316, 8.283, 4.781]], "Ti": [[8.092, 3.714, 8.532], [3.247, 2.03, 8.093]], "Zr": [[4.722, 8.456, 1.283], [9.468, 9.675, 6.416], [1.078, 8.147, 10.255], [8.127, 8.651, 9.227], [10.806, 8.234, 3.633], [2.852, 6.284, 7.736], [7.037, 0.594, 7.286], [5.889, 6.357, 9.278], [0.975, 5.357, 2.25], [10.132, 1.987, 2.573], [6.973, 0.112, 1.283], [6.599, 2.584, 4.08]]}}, "structure_relaxed_by_dft": {"cubic_cell_side_angstrom": 10.886, "positions_angstrom": {"Hf": [[4.13, 4.834, 2.806], [5.331, 8.592, 6.754], [5.332, 4.751, 6.171], [7.231, 8.594, 3.995], [10.46, 6.45, 6.968], [1.418, 1.215, 10.392], [4.162, 1.083, 5.375], [0.056, 3.977, 9.404], [10.757, 1.735, 6.74], [4.194, 9.816, 9.508], [8.67, 5.043, 3.832], [9.883, 10.077, 0.778], [3.169, 4.427, 10.56], [6.96, 3.891, 0.768], [2.154, 3.862, 5.485], [1.934, 10.632, 2.918], [3.413, 7.71, 4.085], [9.153, 6.813, 0.915], [4.303, 1.452, 1.588], [1.946, 9.212, 6.613]], "O": [[0.549, 9.363, 2.016], [3.564, 4.157, 7.174], [3.58, 8.557, 8.054], [7.24, 2.203, 8.393], [9.56, 5.574, 5.509], [4.888, 6.5, 7.142], [1.73, 4.985, 9.104], [9.854, 8.329, 10.409], [10.587, 1.214, 0.676], [9.169, 9.239, 4.414], [7.667, 6.813, 10.362], [6.735, 7.75, 8.008], [1.773, 9.363, 4.491], [2.267, 4.225, 3.523], [4.787, 1.601, 7.409], [0.274, 6.39, 0.466], [2.815, 7.509, 5.98], [1.651, 6.924, 3.364], [3.769, 10.126, 6.039], [9.315, 8.029, 7.664], [4.925, 10.631, 0.441], [0.427, 10.601, 6.852], [3.373, 1.075, 3.492], [10.117, 6.404, 2.912], [7.051, 4.247, 5.19], [2.484, 0.659, 1.097], [2.793, 0.294, 8.881], [3.492, 9.24, 2.65], [7.162, 9.469, 5.967], [8.031, 10.13, 10.72], [6.344, 1.979, 0.621], [3.842, 6.104, 9.51], [7.561, 6.723, 3.942], [1.216, 7.679, 8.255], [4.158, 5.658, 4.719], [5.71, 10.165, 8.205], [1.142, 3.396, 0.164], [9.03, 8.484, 1.98], [9.865, 5.484, 8.628], [0.973, 2.215, 8.581], [9.704, 3.08, 7.86], [8.472, 10.35, 8.159], [8.39, 2.878, 3.344], [10.51, 3.935, 2.708], [3.8, 3.305, 1.409], [2.922, 8.658, 10.816], [2.449, 1.875, 6.276], [8.73, 0.378, 2.156], [5.838, 1.028, 2.876], [0.354, 3.075, 5.424], [8.19, 5.206, 1.712], [5.98, 3.977, 2.621], [6.641, 4.818, 7.95], [6.228, 1.081, 5.428], [1.335, 5.418, 6.492], [6.372, 9.199, 2.228], [5.52, 4.773, 10.706], [4.588, 6.82, 2.467], [0.128, 8.15, 5.805], [3.38, 2.518, 9.856], [9.003, 0.905, 6.178], [5.452, 8.236, 10.262], [2.793, 5.546, 1.273], [0.439, 0.905, 3.589], [4.577, 3.142, 4.881], [8.564, 3.755, 10.279], [0.626, 10.154, 10.25], [5.313, 8.249, 4.757]], "Ti": [[8.093, 3.738, 8.503], [3.239, 2.031, 8.08]], "Zr": [[4.697, 8.419, 1.275], [9.444, 9.659, 6.403], [1.076, 8.102, 10.242], [8.097, 8.63, 9.207], [10.787, 8.198, 3.648], [2.847, 6.275, 7.722], [7.018, 0.599, 7.271], [5.867, 6.346, 9.251], [0.973, 5.328, 2.233], [10.105, 1.981, 2.557], [6.943, 0.114, 1.278], [6.584, 2.568, 4.076]]}}, "run_times": ["melt and quench on the learned potential PET-MAD-S 1.6 (with VASP's single points, to correct its pressure), 6 runs (99 to 102 atoms): 7,155 to 9,277 s each on 4 vCPUs (AMD EPYC).", "r²SCAN+rVV10 relaxation in VASP, 6 runs (99 to 102 atoms): 517 to 2,470 s each on 16 vCPUs (AMD EPYC).", "r²SCAN response to a field in VASP, 4 runs (99 to 102 atoms): 1,044 to 2,633 s each on 16 vCPUs (AMD EPYC, Intel Xeon).", "r²SCAN+rVV10 force constants in VASP, 4 runs (99 to 102 atoms): 600 to 1,123 s each on 16 vCPUs (Intel Xeon).", "r²SCAN+rVV10 elastic constants in VASP, 6 runs (99 to 102 atoms): 1,184 to 1,765 s each on 16 vCPUs (AMD EPYC, Intel Xeon).", "HSE06 levels in VASP, 4 runs (99 to 102 atoms): 249 to 367 s each on 16 vCPUs (AMD EPYC, Intel Xeon).", "r²SCAN optical spectrum in VASP, 4 runs (99 to 102 atoms): 760 to 1,084 s each on 16 vCPUs (AMD EPYC, Intel Xeon)."]}